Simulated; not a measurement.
{"formula": "Sc2(SeO3)3", "space_group": "P6_3/m", "property": "electronic permittivity and Born charges", "method": {"name": "HSE06 perturbation theory, with the ions held, on the structure from r²SCAN", "program": "dft", "known_error": "In our tests of HSE06 on 19 crystals without moments, the electronic permittivity was typically 2% from the measured one, and at worst 35% too low."}, "notes": ["The indices and the reflectance, at normal incidence, hold well below the gap and above the vibrations, and the polarisability is by Clausius and Mossotti's relation. A single permittivity is a mean over directions, and the single index and the reflectance follow from the mean electronic permittivity. The principal indices are listed lowest first, and the birefringence is their spread.", "Tensors have x along a and y in the plane of a and b, and a Born tensor is that of the atom at its site's listed position, with a row for each direction of the field. An element's sites are numbered in the structure's order.", "The structure's stability wasn't tested in HSE06.", "The remaining notes are on the crystal's structure and ground state.", "The gap in r²SCAN is typically 20 to 30% too narrow, by our tests."], "structure": {"cell": {"a": 8.187, "c": 7.671}, "sites": [["Sc", "4f", "1/3", "2/3", 0.0449], ["Se", "6h", 0.3018, 0.0319, 0.25], ["O", "6h", 0.1275, 0.509, 0.25], ["O", "12i", 0.1678, 0.7489, 0.5783]], "relaxed_in": "r²SCAN", "starting_structure": "a measured one from the Crystallography Open Database"}, "values": {"electronic_permittivity": 3.04, "refractive_index": 1.74, "principal_refractive_indices": [1.719, 1.719, 1.793], "birefringence": 0.074, "reflectance_below_the_gap": 0.074, "electronic_polarisability_Å3_per_formula_unit": 21.5, "electronic_permittivity_tensor": [[2.96, 0, 0], [0, 2.96, 0], [0, 0, 3.22]], "born_charges_e": [{"site": "Sc", "mean": 4.07, "tensor": [[3.91, -0.55, 0], [0.55, 3.91, 0], [0, 0, 4.39]]}, {"site": "Se", "mean": 2.92, "tensor": [[1.75, -0.13, 0], [-0.6, 3.61, 0], [0, 0, 3.41]]}, {"site": "O1", "mean": -2.02, "tensor": [[-1.55, -1.47, 0], [-0.71, -2.67, 0], [0, 0, -1.85]]}, {"site": "O2", "mean": -1.81, "tensor": [[-2.3, 0.25, 1.08], [-0.27, -0.87, 0.35], [1.48, -0.15, -2.24]]}]}, "ground_state": {"method": "r²SCAN", "program": "dft", "energy_above_hull_meV_per_atom": 0, "magnetic_order": "none"}, "run_times": {"this_property": ["HSE06 single point (28 atoms, 2×2×2 k-mesh): 17 s on 16 vCPUs (AMD EPYC).", "HSE06 DFPT permittivity and Born charges with their ground state (28 atoms, 2×2×2 k-mesh): 9.9 min on 16 vCPUs (AMD EPYC).", "Together these used 2.7 vCPU-hours."]}}